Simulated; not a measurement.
{"formula": "CsRbNaAs", "space_group": "P-3m1", "property": "band gap", "method": {"name": "HSE06, without phonons or spin–orbit coupling, but for the values that name the coupling", "program": "dft", "known_error": "In our tests on 27 semiconductors to which it gave under 1 eV, HSE06 missed the measured gap by 0.2 eV on average."}, "notes": ["In our tests on 16 gaps under 4 eV, HSE06 with the coupling was 0.2 eV narrower than measured on average, and it can be 1 eV narrower in an ionic crystal."], "caution": "The crystal's structure or ground state is in some doubt; see the notes after the results.", "structure": {"cell": {"a": 5.411, "c": 11.697}, "sites": [["Cs", "2d", "1/3", "2/3", 0.0947], ["Rb", "2d", "1/3", "2/3", 0.4177], ["Na", "2c", 0, 0, 0.2663], ["As", "2d", "1/3", "2/3", 0.7367]], "relaxed_in": "r²SCAN+rVV10", "starting_structure": "a calculated one from the Open Quantum Materials Database"}, "values": {"band_gap_eV": 0.86, "gap_type": "direct", "valence_top_at": "Γ", "conduction_bottom_at": "Γ", "least_direct_gap_eV": 0.86, "band_gap_with_spin_orbit_eV": 0.79}, "ground_state": {"method": "r²SCAN+rVV10", "program": "dft", "energy_above_hull_meV_per_atom": 0, "band_gap_eV": 0.63, "magnetic_order": "none"}, "notes_on_the_results": {"notes": ["The gap with spin–orbit coupling is HSE06's, less the 0.07 eV that the coupling takes from the gap in r²SCAN on this structure.", "The remaining notes are on the crystal's structure and ground state.", "The crystal's strongest bonds, judged by their lengths, formed layers before its relaxation, and now form a three-dimensional network."]}, "run_times": {"this_property": ["HSE06 single point with band energies (8 atoms, 75 k-points, bands at 5 k-points): 24 s on 16 vCPUs (AMD EPYC).", "r²SCAN single point, 2 runs (8 atoms): 15 s (36 k-points) and 15 s (196 k-points) on 4 vCPUs (Intel Xeon).", "r²SCAN single point with band energies, 2 runs (8 atoms, 108 k-points): 16 s (bands at 7 k-points) and 34 s (bands at 68 k-points) on 4 vCPUs (Intel Xeon).", "r²SCAN+SOC single point with band energies (8 atoms, 75 k-points, with a search for the band edges over many further k-points): 5 s on 16 vCPUs (AMD EPYC).", "Together these used 13 vCPU-minutes.", "Of these, the runs added for a study of the band edges with spin–orbit coupling (methods run: r²SCAN, r²SCAN+SOC) used 6.7 vCPU-minutes.", "A calculation may also rest on runs that weren't added for it."]}}